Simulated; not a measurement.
{"formula": "Mn2NbGa", "space_group": "Fm-3m", "property": "magnetic ground state among collinear orders", "method": {"name": "r²SCAN", "program": "dft", "known_error": "On metals of V to Ni other than oxides and halides in our tests, it told rightly whether a magnet has a net moment or is an antiferromagnet in 82 of 96, made strong magnets' net moments 14% too large on average, and gave moments to 13 of 22 that have no magnetic order. Its competing phases and elements may have used any of our builds. Put on one zero, their energies agreed within 0.13 meV per atom in nine of ten, but about one magnetic run in fifty ended in another state."}, "notes": ["The moments are spins alone, and a site's is that within a sphere whose radius is about 0.4 of its atom's shortest bond.", "The polarisation is averaged over about 0.1 eV.", "Moments that are too large can reverse the polarisation's sign, as they do in iron.", "In our tests r²SCAN made most magnetic metals' net moments too large, a few by over half. A weak moment can be several times too large, and even a large one may not be real.", "r²SCAN's large moments on Mn made several metals' volumes over 5% too large in our tests."], "caution": "Some of these results are doubtful; see the notes after them.", "values": {"magnetic_order": "ferrimagnetic", "kind_of_order_is_decided_in_this_method": true, "net_moment_μB_per_formula_unit": 5.55, "magnetisation_T": 1.08, "site_moments_μB": {"Mn": 3.42, "Nb": -0.98, "Ga": -0.06}, "spin_polarisation_at_fermi_level_percent": 4, "list_of_orders": [{"order": "parallel spins on Mn with Nb opposed", "energy_meV_per_magnetic_atom": 0}, {"order": "spins opposed in half of the Mn–Mn pairs at 3.11 Å", "energy_meV_per_magnetic_atom": 100}, {"order": "spins opposed in 2/3 of the Mn–Mn pairs at 3.11 Å", "energy_meV_per_magnetic_atom": 114}, {"order": "spins opposed in 1/3 of the Mn–Mn pairs at 3.11 Å", "energy_meV_per_magnetic_atom": 294}, {"order": "spins opposed in all of the Mn–Mn pairs at 3.11 Å (2.3 μB on Mn)", "energy_meV_per_magnetic_atom": 676}]}, "structure": {"cell": {"a": 6.211}, "sites": [["Mn", "8c", 0.25, 0.25, 0.25], ["Nb", "4a", 0, 0, 0], ["Ga", "4b", 0.5, 0.5, 0.5]], "relaxed_in": "r²SCAN", "starting_structure": "a calculated one from the Materials Project"}, "ground_state": {"method": "r²SCAN", "program": "dft", "energy_above_hull_meV_per_atom": 51}, "notes_on_the_results": {"notes": ["By their coarse meshes of k-points, the list's energies can be several meV off.", "This is the lowest state found from seven collinear starts. The list's distances and energies, per Mn, are from rougher runs with fewer k-points, on the structure relaxed from parallel spins. With the two compared states relaxed and with the full k-points, the best other state whose large spins aren't parallel (spins opposed in 2/3 of the pairs at 3.11 Å) lies 101 meV per Mn higher. The list leaves out further states, from +412 up."]}}